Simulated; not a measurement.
{"formula": "CaLa2Te2", "space_group": "P4/mbm", "property": "relaxed structure and formation energy", "method": {"name": "r²SCAN+rVV10", "program": "dft", "known_error": "On compounds with a large volume per atom in our tests, it missed measured formation enthalpies by 0.06 eV per atom and volumes by 1.7% on average. Its competing phases and elements may have used any of our builds. Put on one zero, their energies agreed within 0.13 meV per atom in nine of ten, but about one magnetic run in fifty ended in another state."}, "notes": ["A learned potential took the relaxation's first steps, and DFT finished it. No distortion of lower symmetry was looked for, except any that an order of spins or orbitals brings, so the crystal may be unstable against one.", "The values with spin–orbit coupling rest on a further run, with no atom moved and the spins started along c. All the others leave it out.", "The hull is built from a list of measured and predicted phases of these elements, in the same method. Most of those were relaxed by a learned potential and then loosely by DFT, which in a few left the potential's cell as it was.", "The states at the Fermi level are averaged over about 0.1 eV.", "The formation energy is relative to fcc Ca, double hcp La and trigonal Te.", "Our list of phases has no other structure of this formula, so none was compared."], "caution": "Some of these results are doubtful; see the notes after them.", "structure": {"cell": {"a": 8.636, "c": 4.305}, "sites": [["Ca", "2a", 0, 0, 0], ["La", "4h", 0.1502, 0.6502, 0.5], ["Te", "4g", 0.3494, 0.8494, 0]], "relaxed_in": "r²SCAN+rVV10", "before_relaxation": {"source": "a calculated one from the Alexandria database", "space_group": "P4/mbm", "cell": {"a": 8.722, "c": 4.254}, "sites": [["Ca", "2a", 0, 0, 0], ["La", "4h", 0.1511, 0.6511, 0.5], ["Te", "4g", 0.3509, 0.8509, 0]]}}, "values": {"formation_energy_eV_per_atom": -1.41, "energy_above_hull_meV_per_atom": 103, "cohesive_energy_eV_per_atom": 4.55, "band_gap_eV": 0.0, "states_at_fermi_level_per_eV_per_atom": 0.82, "unenhanced_sommerfeld_coefficient_mJ_per_K2_per_mol_of_atoms": 1.93, "density_g_per_cm3": 5.93, "volume_Å3_per_atom": 32.11, "magnetic_order": "antiferromagnetic", "kind_of_order_is_decided_in_this_method": false, "net_moment_μB_per_formula_unit": 0.0, "formation_energy_with_spin_orbit_eV_per_atom": -1.404, "band_gap_with_spin_orbit_eV": 0.0, "states_at_fermi_level_with_spin_orbit_per_eV_per_atom": 0.84, "dimensions_of_bonding": 3, "is_polar": false, "nearest_neighbours_Å": {"La–Te": 3.25, "Ca–Te": 3.29}, "neighbours": {"Ca": "4 Te at 3.29 Å and 8 La at 3.93 Å", "La": "6 Te (2 at 3.25 and 4 at 3.37 Å), 1 La at 3.67 Å and 4 Ca at 3.93 Å [distorted LaTe₆ trigonal prism]", "Te": "6 La (2 at 3.25 and 4 at 3.37 Å) and 2 Ca at 3.29 Å"}, "lowest_mixture_of_other_formulas": [{"formula": "La2Te", "space_group": "I4/mmm", "share_of_atoms": 0.6, "formation_energy_eV_per_atom": -1.236, "structure_is_from": "Alexandria"}, {"formula": "CaTe", "space_group": "Fm-3m", "share_of_atoms": 0.4, "formation_energy_eV_per_atom": -1.927, "structure_is_from": "the Materials Project"}], "energy_above_that_mixture_meV_per_atom": 103}, "notes_on_the_results": {"notes": ["Through its 4 Te, Ca shares edges with 8 La, and corners with 4 Ca (Ca–Te–Ca 137°) and 8 La. Through its 6 Te, La shares faces with 3 La, edges with 4 Ca and 6 La, and corners with 4 Ca and 8 La (La–Te–La 146°).", "The magnetic order is undecided, since the lowest states are too close to rank with confidence. DFT often gives a metal weak moments that the real one lacks, so this one's may not be real.", "In its magnetic order, a distortion strains the crystal by up to 0.2%, which is averaged out in the structure that is given."]}, "run_times": {"relaxation_and_ground_state": ["The learned potential PET-MAD, first guess at the structure, which DFT may not use (10 atoms): 9 s on 4 vCPUs (AMD EPYC).", "r²SCAN+rVV10 single point, 4 runs (10 atoms): from 33 s (108 k-points, light settings) to 46 s (96 k-points, spin-polarised, light settings) on 4 vCPUs (Intel Xeon), summing to 2.6 min.", "r²SCAN+rVV10 single point, 13 runs (spin-polarised): from 8 s (20 atoms, 48 k-points, light settings) to 1.9 min (20 atoms, 128 k-points) on 16 vCPUs, summing to 6.2 min.", "r²SCAN+rVV10 relaxation, 2 runs (spin-polarised, 4 steps): 12 s (10 atoms, 108 k-points) and 1.7 min (20 atoms, 128 k-points) on 16 vCPUs (AMD EPYC).", "r²SCAN+rVV10 single point with band energies (20 atoms, 128 k-points, bands at 74 k-points, spin-polarised): 3.4 min on 16 vCPUs (Intel Xeon).", "r²SCAN+rVV10 single point with density of states (20 atoms, 32 k-points, 256-point k-mesh for the density of states, spin-polarised): 1.7 min on 16 vCPUs (Intel Xeon).", "r²SCAN+rVV10+SOC single point with density of states (20 atoms, 32 k-points, 256-point k-mesh for the density of states): 5.0 min on 16 vCPUs (Intel Xeon).", "Together these used 5.1 vCPU-hours."]}}